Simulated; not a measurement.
{"formula": "Cs3Li2UCl9", "space_group": "P-3m1", "property": "orbital make-up of the electronic states", "method": {"name": "r²SCAN+U (U = 1 eV on uranium), with Löwdin's projections of the states", "program": "dft", "known_error": "We haven't tested it with a U on an f shell, and without a U another choice of orbitals often changes a share by 10 to 60% of itself, and typically moves a centre by 0.1 eV, or by 0.3 for an early metal's d and 0.7 for a metal's p."}, "notes": ["The DFT code projects the states on free atoms' orbitals, made orthogonal by Löwdin's method, and our own script averages over energy, so counts and shares are approximate.", "A shell's centre is the mean energy of the middle 80% of its filled states, over all its element's atoms, and its marks are the means around their 10% and 90% points. Its count includes its share of the bonds, so a formally empty shell has one too.", "Energies are from the valence-band top, and states are counted down to −12 eV, or −17 for Cs 5p, U 6d and Cl 3p. A shell may have gaps between its marks, so its centre is a mean and needn't be a level. Weight in a distant band can pull a mark far out, and the centre too.", "The U lowers the filled states of the shell that it acts on and raises the empty ones, so these figures depend on its size.", "In reality the 5f states of U are much changed by spin–orbit coupling and by correlation, which are left out, so their figures are only a rough guide.", "The shares of the highest filled and the lowest empty state are means over any states that are degenerate with them. Those within 0.3 eV can differ, since a flatter band nearby can outweigh that state.", "The rest of the states lies in shells that aren't named, such as most elements' outer s, or in no orbital, as between the atoms. Most metals' empty p shells aren't projected on, so their neighbours' counts and shares take in part of that weight.", "The empty d shell of Cs isn't projected on, so the other atoms' shares take in part of that weight.", "The d shell of U is wide enough to take in part of the neighbours' states, so its weight in the filled states can be too high.", "These states are calculated without spin–orbit coupling, which would split Cs 5p.", "The remaining notes are on the crystal's structure and ground state.", "The ground state's moments on uranium are the spins alone, without the orbital moments that spin–orbit coupling brings. The real moments on uranium, and their order, may be quite different, or they may vanish.", "In our tests on UO₂, CeO₂ and CeF₃, the gap in r²SCAN+U was about 1 to 3 eV too narrow (against the measured gaps in Chen and Kaltsoyannis, J. Phys. Chem. C 126, 11426, 2022; Lukens et al., Chemical Science, 2023; and Itoh et al., Journal of Luminescence, 2009).", "With spin–orbit coupling a gap in r²SCAN+U is usually too narrow, so it needn't be nearer the real one than the gap without.", "r²SCAN+U can choose the wrong magnetic order, or give one to a crystal that really has none."], "caution": "The crystal's structure or ground state is in some doubt; see the notes after the results.", "values": {"filled_shells": {"Cs 5p": {"electrons_per_atom": 6.0, "centre_eV": -6.9, "lower_mark_eV": -7.0, "upper_mark_eV": -6.7}, "U 6d": {"electrons_per_atom": 2.2, "centre_eV": null, "lower_mark_eV": null, "upper_mark_eV": -2.8}, "U 5f": {"electrons_per_atom": 2.8, "centre_eV": -0.84, "lower_mark_eV": -2.5, "upper_mark_eV": 0.0}, "Cl 3p": {"electrons_per_atom": 5.6, "centre_eV": -2.13, "lower_mark_eV": -3.4, "upper_mark_eV": -1.0}}, "shares_within_0.3_eV_of_the_valence_band_top_percent": {"U 5f": 85, "Cl 3p": 14, "the rest": 1}, "shares_within_0.3_eV_of_the_conduction_band_bottom_percent": {"U 5f": 86, "Cl 3p": 12, "the rest": 2}, "shares_of_the_highest_filled_state_percent": {"U 5f": 81, "Cl 3p": 19}, "shares_of_the_lowest_empty_state_percent": {"U 5f": 88, "Cl 3p": 10, "the rest": 3}, "other_spins_edge_below_the_valence_band_top_eV": 0.65, "other_spins_edge_above_the_conduction_band_bottom_eV": 0.93, "top_and_bottom_have_opposite_spins": false}, "structure": {"cell": {"a": 7.442, "c": 9.404}, "sites": [["Cs", "1a", 0, 0, 0], ["Cs", "2d", "1/3", "2/3", 0.3034], ["Li", "2d", "1/3", "2/3", 0.9017], ["U", "1b", 0, 0, 0.5], ["Cl", "3e", 0.5, 0, 0], ["Cl", "6i", 0.1658, 0.8342, 0.6627]], "relaxed_in": "r²SCAN+U (U = 1 eV on uranium)", "starting_structure": "a calculated one from the Alexandria database"}, "ground_state": {"method": "r²SCAN+U", "program": "dft", "energy_above_hull_meV_per_atom": 15, "magnetic_order": "ferromagnetic", "kind_of_order_is_decided_in_this_method": false}, "notes_on_the_results": {"notes": ["Part of U 6d lies far down, among the s bands, which pull its lower mark down to −14.8 eV, and can pull its centre too, which comes out at −5.40 eV, so neither is given as a value.", "The highest energy at which Cs 5p holds most of the states is −6.66 eV, and the next band begins 2.60 eV above that.", "The remaining notes are on the crystal's structure and ground state.", "The magnetic order is undecided, since the lowest states are too close to rank with confidence. The spins lie 7.4 Å or more apart and hardly couple, so they would be paramagnetic at all but the lowest temperatures.", "The gap depends on the order: in r²SCAN+U and on the same k-points, another state, with opposed spins and no net moment, has a gap that is 0.07 eV wider.", "The electrons with a U may settle in several states, and this is the lowest that a search found in this cell."]}, "run_times": {"this_property": ["r²SCAN+U single point with density of states (15 atoms, 48 k-points, 486-point k-mesh for the density of states, spin-polarised): 57 s on 16 vCPUs (Intel Xeon)."]}}